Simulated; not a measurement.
{"formula": "Bi", "space_group": "R-3m", "property": "the elastic constants, and the bulk, shear and Young's moduli, in HSE06+D3", "method": {"name": "small strains in HSE06, starting from the crystal as relaxed in HSE06+D3", "program": "dft", "run_in": "HSE06+D3", "as_run": ["The DFT code strained the relaxed crystal in HSE06+D3. Its stresses are corrected for a coarse k-mesh by runs of r²SCAN+rVV10. r²SCAN has next to no gap there, so that correction is rough."], "by_quantity": ["bulk modulus: HSE06+D3, Hill's mean"], "in_general": "The crystal is relaxed in HSE06, with D3 dispersion if its ground state is in HSE06+D3 or has layers, chains or molecules, and strained slightly along each independent direction, in its magnetic order. Each cell's atoms are relaxed on a coarse k-mesh, and r²SCAN's change of stress on a fine one corrects for that, except in magnetic, correlated or nearly gapless insulators. The moduli are Hill's means at 0 K. The DFT code relaxes the crystal and each strained cell's atoms, and gives the stresses. Our own scripts combine them and fit the constants."}, "caution": "Some of these results are doubtful; see the notes after them.", "values": {"bulk_modulus_in_HSE06+D3_in_GPa": 46, "shear_modulus_in_HSE06+D3_in_GPa": 26, "Young's_modulus_in_HSE06+D3_in_GPa": 65}, "structure": {"cell": {"a": 4.457, "c": 11.524}, "sites": [["Bi", "6c", 0, 0, 0.2362]], "relaxed_in": "HSE06+D3", "starting_structure": "a measured one from the Crystallography Open Database"}, "notes_on_the_results": {"notes": ["The DFT code strained the relaxed crystal in HSE06+D3. Its stresses are corrected for a coarse k-mesh by runs of r²SCAN+rVV10. r²SCAN has next to no gap there, so that correction is rough.", "Elastic constants in GPa (atoms relaxed under strains of about 2%, x along a and y in the plane of a and b): C₁₁ = 98.2, C₁₂ = 27.1, C₁₃ = 31.7, C₃₃ = 53.7, C₄₄ = 30.6, C₁₄ = −18.2.", "A polycrystal, by Hill's mean: bulk modulus 46.2 GPa, shear modulus 25.6 GPa, Young's modulus 64.9 GPa, Poisson's ratio 0.27. The crystal is so anisotropic that the mean is only a rough guide, since Reuss's and Voigt's bounds put the shear modulus between 21.2 and 30.0 GPa.", "With 1,000 k-points on the coarse mesh in place of 729, the bulk and shear moduli are 46.2 and 25.5 GPa, and single strains' stiffnesses move by up to 1%.", "Held at the hybrid's lattice and not its own, and with its atoms relaxed, r²SCAN+rVV10 gives a bulk modulus of 52.9 GPa and a shear modulus of 24.9 GPa."], "on_the_method": {"caveats": ["With 1,000 k-points on the coarse mesh in place of 729, the bulk and shear moduli are 46.2 and 25.5 GPa, and single strains' stiffnesses move by up to 1%."]}}, "run_times": {"this_calculation": ["r²SCAN+rVV10 relaxation in a fixed cell for the elastic constants, 5 runs (2 atoms, 18×18×18 k-mesh): from 16 s (4 steps) to 79 s (5 steps) on 16 vCPUs, summing to 3.8 min.", "HSE06+D3 relaxation in a fixed cell for the elastic constants, 4 runs (2 atoms, 9×9×9 k-mesh): from 2.2 min (4 steps) to 3.3 min (5 steps) on 16 vCPUs (AMD EPYC), summing to 10 min.", "r²SCAN+rVV10 single point for the elastic constants, 8 runs (2 atoms): from 6 s (9×9×9 k-mesh) to 6 s (10×10×10 k-mesh) on 4 vCPUs (AMD EPYC), summing to 48 s.", "r²SCAN+rVV10 single point for the elastic constants, 4 runs (2 atoms, 18×18×18 k-mesh): 6 to 9 s each on 16 vCPUs (AMD EPYC), summing to 28 s.", "HSE06+D3 single point for the elastic constants, 4 runs (2 atoms, 10×10×10 k-mesh): 1.9 to 3.4 min each on 16 vCPUs (Intel Xeon), summing to 9.4 min.", "Together these used 6.4 vCPU-hours."]}}